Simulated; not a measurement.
{"formula": "TmNiSn", "space_group": "Pnma", "property": "electric field gradients and quadrupole couplings", "method": {"name": "r²SCAN", "program": "our DFT code", "known_error": "In our tests on 74 crystals, 83 quadrupole couplings of various elements lay typically 10% from the measured ones, and within 25% four times in five, though small ones can be far off."}, "notes": ["The gradients are for atoms at rest. Vzz is the tensor's principal value of largest size. A coupling is the size of eQVzz/h, for the isotope's tabulated quadrupole moment Q (Stone, IAEA, INDC(NDS)-0833, 2021).", "Spin–orbit coupling is left out, which can move the gradients at and beside Sn. In our tests it moved some heavy elements' by next to nothing, and Bi's in Bi₂Se₃ by over half.", "The gradient at Ni is less sure than the known error says. In our repeats of gradients over 0.3 × 10²¹ V/m² that passed our other checks, our DFT code's and VASP's sizes differed by over a quarter at 17 of 48 sites of Ni and 12 of 44 of Ir, against 4% of all others.", "In our tests on five metals of lanthanides with 4f in the core, each relaxed in both codes, our DFT code's and VASP's gradients at atoms other than the lanthanide and Pt differed by up to a quarter, and small ones and their asymmetries by more.", "Any hyperfine field from the 4f moments of Tm is left out.", "The remaining notes are on the crystal's structure and ground state.", "Tm is calculated as trivalent, with its 4f electrons held in the core, so their moment and levels are left out. Its PAW file is pslibrary's, regenerated with an added f projector that was set by agreement with VASP.", "The ground state's values with spin–orbit coupling are our DFT code's without it, plus the changes that VASP finds in r²SCAN, since our DFT code can't add it with our PAW files that hold 4f electrons in the core."], "caution": "Some of these results are doubtful; see the notes after them.", "values": {"sites": {"Tm": {"Vzz_1e21_V_per_m2": null}, "Ni": {"Vzz_1e21_V_per_m2": 2.09, "asymmetry": 0.9, "Vzz_axis": "towards a neighbouring Sn", "isotope": "61Ni", "quadrupole_coupling_size_MHz": 8.19, "highest_NQR_line_MHz": 4.62}, "Sn": {"Vzz_1e21_V_per_m2": 10.7, "asymmetry": 0.08}}}, "structure": {"cell": {"a": 6.992, "b": 4.409, "c": 7.579}, "sites": [["Tm", "4c", 0.0132, 0.25, 0.2026], ["Ni", "4c", 0.298, 0.25, 0.9154], ["Sn", "4c", 0.1904, 0.25, 0.5871]], "relaxed_in": "r²SCAN", "starting_structure": "a calculated one from the Materials Project"}, "ground_state": {"method": "r²SCAN", "program": "our DFT code", "energy_above_hull_meV_per_atom": 0, "magnetic_order_without_4f_moments": "none"}, "notes_on_the_results": {"notes": ["In 10²¹ V/m², Vzz comes out as −3.97 (asymmetry 0.53) at Tm. That isn't given as a value, since the 4f electrons are frozen as a round shell, which leaves out their own gradient.", "By Löwdin's projections, Ni's d orbitals hold 8.91 electrons, and dxy + dx²−y² − (dxz + dyz)/2 − dz² is −0.02, with z along the axis of Vzz. These counts move charge from anions to cations, so they compare only between sites with like neighbours, and to about 0.03 electron. A positive imbalance makes Vzz more positive, but uneven p orbitals, which aren't counted, often outweigh it.", "At Sn, a coarser mesh of k-points may change the gradient by up to a quarter, or by 0.04 × 10²¹ V/m² where it is small.", "Where the asymmetry is near 1, Vzz's sign and axis say little."]}, "run_times": {"this_property": ["Our DFT code, r²SCAN single point with electric field gradients, 2 runs (12 atoms): 14 s (400 k-points) and 24 s (840 k-points) on 16 vCPUs (AMD EPYC).", "Our DFT code, r²SCAN single point (12 atoms, 400 k-points): 22 s on 16 vCPUs (AMD EPYC).", "Together these used 16 vCPU-minutes."]}}